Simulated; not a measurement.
{"formula": "Sc5TaC4", "space_group": "C2/m", "property": "surface energy and work function", "of": {"face": "(2 0 -1)", "termination": "half a plane of Sc, with Sc at 0.10 Å and 2 C at 1.38 Å beneath it as cut"}, "method": {"name": "r²SCAN on a slab", "program": "dft", "known_error": "In our r²SCAN tests, work functions were 0.2 eV too low on average and up to 0.7 (37 faces of 16 crystals), and five elements' mean surface energies within 21% of measurement; compounds' are untested."}, "notes": ["The surface stress is rough: in our test on one face of a metal, it went from 0.8 to 1.9 N/m with the mesh and the thickness.", "The cut leaves half of one plane on each side, and a face that ends in a whole plane can have very different values.", "The cut breaks 46.8 Sc–Sc (3.16 to 3.51 Å), 14.4 Sc–C (2.35 to 2.37 Å) and 3.6 Sc–Ta (3.28 Å) bonds per nm², for the two new faces together.", "The slab is bare and stoichiometric. A learned potential (PET-OMat) chose its cut and starting positions, from which r²SCAN relaxed it. A reconstruction may have been missed, and no other thickness was tried.", "The values leave out spin–orbit coupling."], "values": {"surface_energy_J_per_m2": 1.93, "work_function_eV": 2.96, "tensile_surface_stress_averaged_over_directions_N_per_m": -0.7, "outer_atoms_move_out_from_slab_middle_A": {"Sc": -0.31}}, "structure": {"cell": {"a": 14.25, "b": 3.26, "c": 6.569, "beta": 103.22}, "sites": [["Sc", "2a", 0, 0, 0], ["Sc", "4i", 0.3334, 0, 0.6486], ["Sc", "4i", 0.3396, 0, 0.1857], ["Ta", "2c", 0, 0, 0.5], ["C", "4i", 0.1629, 0, 0.5848], ["C", "4i", 0.4994, 0, 0.7421]], "relaxed_in": "r²SCAN", "starting_structure": "a calculated one from the Alexandria database", "slab": {"atoms": 60, "thickness_A": 16.1, "surface_cell": {"a": 6.52, "b": 8.67, "gamma": 79.2}}}, "ground_state": {"method": "r²SCAN", "program": "dft", "energy_above_hull_meV_per_atom": 0, "magnetic_order": "none"}, "notes_on_the_results": {"notes": ["Another cut of this face gives 2.05 J/m², as the mean of its two sides."]}, "run_times": {"this_property": ["The learned potential PET-OMat, first guess at the structure, which DFT may not use (10 atoms): 10 s on 4 vCPUs (AMD EPYC).", "The learned potential PET-OMat, screening and relaxations of candidate slabs, 3 runs (at most 112 atoms): from 54 s (1 face) to 3.8 min (17 faces) on 16 vCPUs (Intel Xeon), summing to 5.8 min.", "r²SCAN relaxation in a fixed cell, 5 runs (cell with vacuum): from 18 s (20 atoms, 72 k-points, 4 steps) to 1.9 min (60 atoms, 30 k-points, 6 steps) on 16 vCPUs, summing to 5.7 min.", "r²SCAN single point, 8 runs: from 19 s (20 atoms, 153 k-points, cell with vacuum) to 1.9 min (60 atoms, 63 k-points, cell with vacuum) on 16 vCPUs, summing to 6.8 min.", "r²SCAN single point, 2 runs (10 atoms): 3 s (1,530 k-points) and 3 s (1,547 k-points) on one H100 GPU.", "Together these used 4.9 vCPU-hours and 7 s of an H100.", "These runs were for 5 cuts of its faces together."]}}